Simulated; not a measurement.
{"formula": "BaAgAuF6", "space_group": "C2", "property": "large polarons", "method": {"name": "r²SCAN, by Fröhlich's model and Feynman's solution of it, from the band masses, the Born charges and the vibrations at Γ", "program": "dft", "known_error": "In our tests on six simple semiconductors and halides, the electrons' coupling lay within 20% of the value that follows from measurements in five (listed by Devreese, arXiv:cond-mat/0004497) and was half of it in CuCl (whose measured phonon we took from memory), and holes, edges of d or f bands and compounds of Pb, Bi or Po weren't tested."}, "notes": ["Spin–orbit coupling is left out. Where an edge is made of the levels of Au, other than s levels, it can change that carrier's mass severalfold, and the other values change with the mass.", "Masses are in electron masses, at the polar phonons' energy from each band edge, and α is the Fröhlich coupling. The model leaves out short-range forces, which can trap a carrier whatever its α.", "Here k is in the reciprocal vectors of the cell that is given.", "The remaining notes are on the crystal's structure and ground state.", "r²SCAN puts Cu's and Ag's filled d levels too high, so such a compound's gap is typically 1 to 2 eV too narrow, and can close."], "caution": "Some of these results are doubtful; see the notes after them.", "values": {"electron_frohlich_coupling": 6.76, "electron_polaron_binding_meV": null, "electron_polaron_mass_m_e": null, "hole_frohlich_coupling": 5.03, "hole_polaron_binding_meV": 134, "hole_polaron_mass_m_e": null, "mean_longitudinal_polar_phonon_meV": 25}, "structure": {"cell": {"a": 8.049, "b": 5.783, "c": 7.74, "beta": 120.33}, "sites": [["Ag", "2a", 0, 0, 0], ["Ba", "2b", 0, 0.7014, 0.5], ["Au", "2a", 0, 0.5026, 0], ["F", "4c", 0.134, 0.9891, 0.3207], ["F", "4c", 0.1599, 0.5063, 0.8777], ["F", "4c", 0.2217, 0.5043, 0.2668]], "relaxed_in": "r²SCAN", "starting_structure": "a calculated one from the Alexandria database"}, "ground_state": {"method": "r²SCAN", "program": "dft", "energy_above_hull_meV_per_atom": 73, "magnetic_order": "none"}, "notes_on_the_results": {"notes": ["ε∞ is 4.11 and ε₀ is 9.17, and 1/ε∞ − 1/ε₀, as a mean over directions, is 0.138. The longitudinal polar modes that screen most lie between 8 and 50 meV. One mean stands for them only roughly.", "Electrons, at a point near k = (0.42, 0.04, −0.68): the conductivity mass is 2.9, and α uses ⟨√m⟩² = 3.7. Summed over the polar modes, α is 6.76, and with a mean phonon of 25 meV the length √(ħ/2mω) is 6.4 Å. The polaron is bound by 197 meV, and its mass is 130. With the band's anisotropy, the coupling is taken to add to the polaron's mass as α = 8.44 would in a round band. By direction and band, the masses run from about 1.4 to 17 or more, so one mass stands for them only roughly. The polaron's binding and mass count as no value, since so strongly coupled a carrier may well trap itself and hop, which a large polaron's model doesn't describe.", "Holes, at the zone-boundary point k = (1, 0, −0.5): the conductivity mass is 1.8, and α uses ⟨√m⟩² = 2.4. Summed over the polar modes, α is 5.03, and with a mean phonon of 25 meV the length √(ħ/2mω) is 8.0 Å. The polaron is bound by 134 meV, and its mass is 29. With the band's anisotropy, the coupling is taken to add to the polaron's mass as α = 7.11 would in a round band. By direction and band, the masses run from about 0.79 to 7.0 or more, so one mass stands for them only roughly. The polaron's mass counts as no value, since at so strong a coupling it rises steeply with any error in α, and the carrier may trap itself.", "The stiffness against its softest strain is too small, or too uncertain, to tell whether the structure is mechanically stable.", "With so narrow a calculated gap, ε∞ and a light band's mass can be far off, and the polarons' values with them.", "The remaining notes are on the crystal's structure and ground state.", "The crystal's relaxation began in space group P1 with 9 atoms in the primitive cell, and ended within 0.03 Å of the higher symmetry of space group C2."]}, "run_times": {"this_property": ["r²SCAN DFPT Γ-point phonons, permittivity and Born charges with their ground state (9 atoms, 196 k-points, further k-points of its own for the field's response): 73 s on 16 vCPUs (AMD EPYC).", "r²SCAN single point with band energies, 4 runs (9 atoms, 196 k-points): from 9 s (bands at 189 k-points) to 25 s (bands at 30 k-points) on 16 vCPUs, summing to 59 s.", "r²SCAN single point with band energies, 2 runs (9 atoms, 196 k-points): 32 s (bands at 1 k-point) and 72 s (bands at 8 k-points) on 4 vCPUs (Intel Xeon).", "Together these used 42 vCPU-minutes."]}}